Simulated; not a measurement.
{"material": "A free film of polar orthorhombic (Pca2₁) ZrO2 with (111) faces, 6 layers of cations thick, in a 1×2 cell, at its crystal's own lattice, with 2 × (OH⁻ added on the polarisation's positive face and H⁺ added on its negative one) in the cell, doped with 1 × (1 Si for Zr) in the cell", "series": ["A free film of a compound in the phase polar orthorhombic (Pca2₁) with (111) faces, 6 layers of cations thick, in a 1×2 cell, at its crystal's own lattice, with 2 × (OH⁻ added on the polarisation's positive face and H⁺ added on its negative one) in the cell, doped with 1 × (1 Si for the host's cation) in the cell. What changes is the compound.", "A free film of ZrO2, 6 layers of cations thick, with 8 in each, at its crystal's own lattice, doped with 1 × (1 Si for Zr) in the cell. What changes is the phase and its face.", "A free film of polar orthorhombic (Pca2₁) ZrO2 with (111) faces, 6 layers of cations thick, in a 1×2 cell, at its crystal's own lattice, with 2 × (OH⁻ added on the polarisation's positive face and H⁺ added on its negative one) in the cell, doped with 1 × (a dopant's neutral group) in the cell. What changes is the dopant."], "method": "Plane-wave PAW DFT in VASP 6.6.1, with static nuclei and a 600 eV cutoff, on a neutral periodic film of Zr47SiO98H4 with 14 Å of vacuum and a dipole correction. It was cut from the crystal's r²SCAN+rVV10 structure (indexed on a cell of 5.273, 5.062 and 5.085 Å at 90.0°, 90.0° and 90.0°), with a face of 7.175 × 14.619 Å at 60.8°. Energies are on a 1×1 k-mesh that is shifted off Γ. Levels are on a 2×1 one with Γ, which can miss a band's edge, and so are HSE06's energies, as differences from r²SCAN+rVV10's. One-shot HSE06 is HSE06's energy and levels on r²SCAN+rVV10's orbitals, without self-consistency. There is no vibrational energy, substrate or electrode. The cell has 48 cation sites, 8 in each layer, so the dopants aren't dilute. At each depth the learned potential PET-MAD, with an electrostatic term of ours, searched their sites and surroundings, from the undoped film's r²SCAN+rVV10 structure. The dopants stay in the named layers of cations, or for an anion beside them, and anything that only balances their charge may lie about a layer further. The middle is only 2 layers under a face's, so it isn't the bulk. It is both central layers, which dopants may share, so the sign of the vacuum's step there can depend on which the search took. The faces' water and hydroxyls start as in the undoped film. Their protons may move, and their O may be replaced or taken, but they weren't otherwise searched again. A vacancy is the undoped film's site that ends empty, so one at an adsorbed water's or hydroxyl's place means that this has filled the vacancy in the lattice. r²SCAN+rVV10 relaxed the lowest few, with every atom free and steps from PET-MAD, and the other functionals' values are single points on the lowest that keeps the phase, or failing that the lowest. For the solution energy the undoped film takes up 1 cation of α-cristobalite and gives off 1 cation of monoclinic ZrO2. By our own mark, a doped film keeps its phase if the bonds of the half of its cations that lie furthest from the dopants are, as vectors, within 0.16 Å of the undoped film's on average.", "known_errors": ["r²SCAN+rVV10's segregation energies, against 4 estimated from annealed surfaces (Y in ZrO2 and Al2O3, Ca in MgO and Mg in Al2O3): 143% off on average (our mark is 50%), and 3 are too large in size; 4 of 4 have the right sign. This missed our marks. Their trends across dopants, and the solution energies, are unchecked.", "The crystals' ionisation energies in HSE06, one-shot or self-consistent, against 9 from photoemission on oxides and GaN: 7% off on average (our mark is 10%), and 3 are too large in size; the changes between them are 71% off (mark 50%), and 24 of 27 go the right way. This missed our marks.", "A search with twice the effort, from another seed, found a lower form, by over 0.05 eV a cell, in 3 of 35 of the dopants' depths that keep their phase. The largest gain was 1.05 eV a cell, or 70% of their mean solution energy.", "With hydrogen on the faces, the levels depend on which of several nearly tied arrangements is lowest. In 33 of our first 94 watered films with several forms, those within 0.1 eV of each other differed by over 0.5 eV in the vacuum's step, and by up to 1.9 eV, or 30% of an ionisation energy.", "In PBEsol, Quantum ESPRESSO's energies for each area differ from VASP's by 1.1% on average, in 82 of our bare films.", "On average over the 319 of our bare ZrO2 films that had both, one-shot HSE06 differs from self-consistent HSE06 by 0.2% in the energy for each area, +0.05 eV (+0.6%) in the ionisation energy and +0.12 eV (+2.4%) in the gap.", "A dopant's own empty level may be further off. One-shot gaps are wider than self-consistent ones by 10% in TiO2, 32% in CeO2, and within 5% of them in our other compounds that had both.", "A doped film often has several nearly tied forms, and which is lowest can change the vacuum's step by 1 eV, or as much as its whole size."], "doubts": ["Some of these results are doubtful; see the notes after them."], "thickness_at_the_crystal's_density_nm": 1.78, "the_polarisation's_positive_face": "bottom", "segregation_energy_eV_per_Si": {"about": "The film's energy with the dopants there, over that with them in its middle.", "in the top layer": {"r²SCAN+rVV10": -1.466, "r²SCAN": -1.547, "PBEsol": -1.208, "LDA": -1.064, "one-shot HSE06": -1.517, "methods_agree_on_the_sign": "yes"}, "in the bottom layer": {"r²SCAN+rVV10": -1.649, "r²SCAN": -1.631, "PBEsol": -1.649, "LDA": -1.815, "one-shot HSE06": -1.773, "methods_agree_on_the_sign": "yes"}}, "about_the_edges": "Against the vacuum beside each face. The film's own edges are its last filled and first empty levels, wherever in the film they lie.", "the_undoped_film's_own_edges_eV": {"r²SCAN+rVV10": {"top": {"ionisation_energy": 6.23, "electron_affinity": 2.04}, "bottom": {"ionisation_energy": 6.5, "electron_affinity": 2.3}, "gap": 4.2}, "one-shot HSE06": {"top": {"ionisation_energy": 6.98, "electron_affinity": 1.58}, "bottom": {"ionisation_energy": 7.24, "electron_affinity": 1.84}, "gap": 5.4}}, "about_the_sites": "Coordinations are Hoppe's effective ones, with their weighted bond lengths, and charges are Bader's.", "with_the_dopants": {"in the top layer": {"search": "PET-MAD relaxed 443 starts, of which 0 left the phase, and r²SCAN+rVV10 relaxed 5. Of PET-MAD's starts, 1 came from the forms that like dopants or hosts take. The others ended +0.05, +0.22, +0.25 and +0.52 eV from this one.", "r²SCAN+rVV10_change_in_the_bonds_far_from_them_A": 0.0, "that_change_in_each_layer_from_the_top_A": [0.3, 0.1, 0.03, 0.01, 0.0, 0.0], "solution_energy_eV_per_Si": {"r²SCAN+rVV10": 0.606, "r²SCAN": 0.679, "PBEsol": 0.692, "LDA": 0.694, "one-shot HSE06": 0.867, "methods_agree_on_the_sign": "yes"}, "change_from_the_undoped_film_in_the_top's_vacuum_over_the_bottom's_eV": {"r²SCAN+rVV10": 0.28, "r²SCAN": 0.29, "PBEsol": 0.26, "LDA": 0.26}, "the_film's_own_edges_eV": {"r²SCAN+rVV10": {"top": {"ionisation_energy": 6.41, "electron_affinity": 2.32}, "bottom": {"ionisation_energy": 6.38, "electron_affinity": 2.3}, "gap": 4.08}, "one-shot HSE06": {"top": {"ionisation_energy": 7.17, "electron_affinity": 1.87}, "bottom": {"ionisation_energy": 7.15, "electron_affinity": 1.85}, "gap": 5.3}}, "r²SCAN+rVV10_sites": [{"what": "Si", "depth_under_the_top_layer_A": 0.58, "coordination": 4.0, "bond_A": 1.651, "bader_charge_e": 3.19}]}, "in the middle": {"search": "PET-MAD relaxed 202 starts, of which 0 left the phase, and r²SCAN+rVV10 relaxed 3. Of PET-MAD's starts, 3 came from the forms that like dopants or hosts take. The others ended +0.08 and +0.14 eV from this one.", "r²SCAN+rVV10_change_in_the_bonds_far_from_them_A": 0.05, "that_change_in_each_layer_from_the_top_A": [0.01, 0.02, 0.06, 0.17, 0.12, 0.15], "solution_energy_eV_per_Si": {"r²SCAN+rVV10": 2.073, "r²SCAN": 2.226, "PBEsol": 1.9, "LDA": 1.759, "one-shot HSE06": 2.384, "methods_agree_on_the_sign": "yes"}, "change_from_the_undoped_film_in_the_top's_vacuum_over_the_bottom's_eV": {"r²SCAN+rVV10": 0.4, "r²SCAN": 0.4, "PBEsol": 0.36, "LDA": 0.37}, "the_film's_own_edges_eV": {"r²SCAN+rVV10": {"top": {"ionisation_energy": 6.31, "electron_affinity": 2.2}, "bottom": {"ionisation_energy": 6.17, "electron_affinity": 2.06}, "gap": 4.11}, "one-shot HSE06": {"top": {"ionisation_energy": 7.06, "electron_affinity": 1.75}, "bottom": {"ionisation_energy": 6.92, "electron_affinity": 1.61}, "gap": 5.31}}, "r²SCAN+rVV10_sites": [{"what": "Si", "depth_under_the_top_layer_A": 8.83, "coordination": 4.3, "bond_A": 1.736, "bader_charge_e": 3.18}]}, "in the bottom layer": {"search": "PET-MAD relaxed 448 starts, of which 0 left the phase, and r²SCAN+rVV10 relaxed 3. Of PET-MAD's starts, 3 came from the forms that like dopants or hosts take. The others ended +0.27 and +0.28 eV from this one.", "r²SCAN+rVV10_change_in_the_bonds_far_from_them_A": 0.01, "that_change_in_each_layer_from_the_top_A": [0.0, 0.01, 0.03, 0.07, 0.22, 0.54], "solution_energy_eV_per_Si": {"r²SCAN+rVV10": 0.424, "r²SCAN": 0.595, "PBEsol": 0.251, "LDA": -0.056, "one-shot HSE06": 0.611, "methods_agree_on_the_sign": "no"}, "change_from_the_undoped_film_in_the_top's_vacuum_over_the_bottom's_eV": {"r²SCAN+rVV10": 0.19, "r²SCAN": 0.19, "PBEsol": 0.15, "LDA": 0.14}, "the_film's_own_edges_eV": {"r²SCAN+rVV10": {"top": {"ionisation_energy": 6.31, "electron_affinity": 2.53}, "bottom": {"ionisation_energy": 6.37, "electron_affinity": 2.6}, "gap": 3.78}, "one-shot HSE06": {"top": {"ionisation_energy": 7.06, "electron_affinity": 2.08}, "bottom": {"ionisation_energy": 7.12, "electron_affinity": 2.14}, "gap": 4.98}}, "r²SCAN+rVV10_sites": [{"what": "Si", "depth_under_the_top_layer_A": 14.68, "coordination": 4.0, "bond_A": 1.64, "bader_charge_e": 3.19}]}}, "r²SCAN+rVV10_structure_with_the_dopants_in_the_bottom_layer": {"cell_A": [[7.175, 0.0, 0.0], [7.143, 12.756, 0.0], [0.0, 0.0, 32.8]], "fractional_positions": {"H": "0.6378 0.8065 0.7868; 0.6374 0.3067 0.7867; 0.2939 0.2425 0.2313; 0.9510 0.2790 0.2132", "O": "0.5912 0.7837 0.7634; 0.5906 0.2839 0.7634; 0.0807 0.1364 0.7515; 0.0818 0.6357 0.7515; 0.6511 0.0852 0.7445; 0.6518 0.5849 0.7444; 0.1354 0.3226 0.7439; 0.1357 0.8225 0.7439; 0.4872 0.9730 0.7307; 0.4878 0.4729 0.7305; 0.0123 0.9969 0.7061; 0.0126 0.4967 0.7059; 0.4753 0.7474 0.6960; 0.4746 0.2476 0.6959; 0.8538 0.7889 0.6949; 0.8529 0.2893 0.6947; 0.2752 0.1303 0.6708; 0.2770 0.6300 0.6707; 0.7415 0.9784 0.6611; 0.7429 0.4777 0.6608; 0.3301 0.9272 0.6575; 0.3303 0.4272 0.6574; 0.8164 0.1512 0.6542; 0.8176 0.6506 0.6542; 0.1462 0.8231 0.6382; 0.1456 0.3235 0.6382; 0.6732 0.8351 0.6161; 0.6727 0.3353 0.6156; 0.1387 0.5856 0.6062; 0.1367 0.0868 0.6061; 0.5183 0.1307 0.6038; 0.5223 0.6293 0.6037; 0.9249 0.9719 0.5803; 0.9295 0.4717 0.5792; 0.3941 0.8253 0.5720; 0.3923 0.3266 0.5716; 0.9927 0.7673 0.5679; 0.9906 0.2695 0.5674; 0.4759 0.9944 0.5634; 0.4790 0.4930 0.5632; 0.8029 0.1662 0.5489; 0.8066 0.6644 0.5479; 0.3359 0.6757 0.5255; 0.3336 0.1793 0.5254; 0.7974 0.9253 0.5157; 0.1649 0.9767 0.5147; 0.7969 0.4254 0.5140; 0.1749 0.4747 0.5125; 0.5826 0.8119 0.4914; 0.5782 0.3125 0.4895; 0.0444 0.1731 0.4818; 0.0530 0.6698 0.4812; 0.6562 0.1099 0.4781; 0.6566 0.6073 0.4772; 0.1376 0.8359 0.4741; 0.1378 0.3362 0.4719; 0.4592 0.0103 0.4640; 0.4653 0.5078 0.4572; 0.9923 0.0243 0.4352; 0.9975 0.5213 0.4337; 0.4591 0.7653 0.4273; 0.8054 0.8207 0.4240; 0.8116 0.3214 0.4228; 0.4555 0.2673 0.4221; 0.2331 0.1535 0.4014; 0.2482 0.6554 0.3988; 0.6789 0.0250 0.3974; 0.3316 0.9518 0.3930; 0.7031 0.5215 0.3892; 0.3240 0.4520 0.3859; 0.0893 0.8570 0.3852; 0.8018 0.6784 0.3820; 0.7876 0.1810 0.3797; 0.0982 0.3576 0.3762; 0.6405 0.8595 0.3410; 0.6473 0.3731 0.3408; 0.1185 0.1027 0.3363; 0.1318 0.6090 0.3332; 0.4311 0.1715 0.3320; 0.4549 0.6878 0.3284; 0.2195 0.9075 0.3250; 0.7987 0.0020 0.3223; 0.2333 0.3952 0.3106; 0.8559 0.5413 0.3063; 0.9990 0.2768 0.3036; 0.9966 0.7924 0.3026; 0.6497 0.2382 0.2879; 0.4440 0.0204 0.2879; 0.4932 0.5278 0.2865; 0.8186 0.7019 0.2607; 0.4377 0.8268 0.2601; 0.9941 0.0447 0.2597; 0.9106 0.4171 0.2485; 0.1545 0.5068 0.2462; 0.8026 0.9369 0.2450; 0.2822 0.7102 0.2448; 0.3518 0.1719 0.2414; 0.8909 0.2459 0.2301", "Zr": "0.3227 0.6542 0.7289; 0.3220 0.1545 0.7289; 0.3284 0.8911 0.7219; 0.3286 0.3911 0.7219; 0.8169 0.6621 0.7215; 0.8162 0.1624 0.7215; 0.8153 0.9274 0.7203; 0.8160 0.4271 0.7202; 0.0069 0.9931 0.6369; 0.0077 0.4924 0.6366; 0.9923 0.7374 0.6358; 0.9909 0.2380 0.6355; 0.4876 0.7608 0.6320; 0.4871 0.2614 0.6317; 0.4731 0.0077 0.6281; 0.4750 0.5067 0.6280; 0.6681 0.8329 0.5478; 0.6670 0.3322 0.5465; 0.6559 0.0773 0.5436; 0.6582 0.5761 0.5435; 0.1455 0.6038 0.5415; 0.1430 0.1076 0.5411; 0.1337 0.8483 0.5391; 0.1354 0.3489 0.5375; 0.3290 0.6738 0.4576; 0.3308 0.1740 0.4568; 0.3160 0.9220 0.4567; 0.3203 0.4174 0.4521; 0.8091 0.9462 0.4516; 0.8094 0.4466 0.4497; 0.7951 0.6895 0.4486; 0.7887 0.1917 0.4468; 0.9862 0.0139 0.3685; 0.4448 0.8014 0.3672; 0.9735 0.7624 0.3668; 0.9797 0.2573 0.3661; 0.9984 0.5145 0.3659; 0.4589 0.0333 0.3573; 0.4590 0.5351 0.3557; 0.4536 0.2936 0.3556; 0.7126 0.3626 0.2773; 0.6762 0.8638 0.2771; 0.6489 0.1017 0.2767; 0.1290 0.1337 0.2746; 0.1123 0.8842 0.2728; 0.5776 0.6608 0.2724; 0.1456 0.6339 0.2719", "Si": "0.0502 0.4541 0.2757"}}, "notes_on_the_results": {"doubts": ["With the host's own atoms put back, the film with the dopants in the bottom layer relaxes in PET-MAD to 0.40 eV over the undoped film, so its values probably include a lasting rearrangement of the host or its protons."]}, "run_times": ["a crystal's r²SCAN+rVV10 relaxation in VASP, with steps from PET-MAD, 2 runs (12 atoms): 274 to 1,361 s each on 16 vCPUs (AMD EPYC).", "a search of the faces with the learned potential PET-MAD, 4 runs (72 to 150 atoms): 209 to 1,429 s each on 16 vCPUs (AMD EPYC, Intel Xeon).", "a film's r²SCAN+rVV10 relaxation in VASP, with steps from PET-MAD, 17 runs (150 atoms): 868 to 7,075 s each on 32 vCPUs (AMD EPYC, Intel Xeon).", "a search of the dopants' sites with the learned potential PET-MAD, 10 runs (150 atoms): 367 to 688 s each on 32 vCPUs (AMD EPYC, Intel Xeon).", "a search of the dopants' sites with the learned potential PET-MAD, 7 runs (150 atoms): 24 to 58 s each on 8 vCPUs (AMD EPYC, Intel Xeon).", "a film's single points in VASP, in r²SCAN+rVV10, r²SCAN, PBEsol and the LDA, with Bader's charges by critic2, 4 runs (150 atoms): 4,583 to 13,870 s each on 32 vCPUs (AMD EPYC, Intel Xeon).", "a film's one-shot HSE06 single point in VASP, after one in r²SCAN+rVV10, 4 runs (150 atoms): 4,284 to 6,103 s each on 32 vCPUs (AMD EPYC, Intel Xeon).", "a crystal's single points in VASP, in r²SCAN+rVV10, r²SCAN, PBEsol and the LDA, with Bader's charges by critic2, 2 runs (12 to 24 atoms): 203 to 554 s each on 8 vCPUs (AMD EPYC).", "a crystal's one-shot HSE06 single point in VASP, after one in r²SCAN+rVV10 (24 atoms): 256 s on 16 vCPUs (Intel Xeon).", "a crystal's r²SCAN+rVV10 relaxation in VASP, with steps from PET-MAD (12 atoms): 447 s on 8 vCPUs (AMD EPYC).", "a crystal's one-shot HSE06 single point in VASP, after one in r²SCAN+rVV10, 2 runs (12 atoms): 104 to 197 s each on 8 vCPUs (AMD EPYC).", "a crystal's single points in VASP, in r²SCAN+rVV10, r²SCAN, PBEsol and the LDA, with Bader's charges by critic2 (12 atoms): 179 s on 16 vCPUs (AMD EPYC)."]}